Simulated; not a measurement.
{"formula": "AgScS2", "space_group": "R-3m", "property": "Bader charges", "method": {"name": "r²SCAN, with Bader's analysis of the density", "program": "our DFT code", "known_error": "In our tests on over 100 crystals, our DFT code's and VASP's mean charges of an element differed by 0.01 e in the median, and by about 0.3 e at most, in perchlorates, where our DFT code's match a calculation with all the electrons."}, "notes": ["A Bader charge is not an oxidation state: in a salt it's usually smaller, and in an alloy it also counts how the atoms share the space.", "Our own script averages the atoms' charges, and gives any maximum of the density on a bond between two like atoms of a non-metal or metalloid to those atoms.", "The remaining notes are on the crystal's structure and ground state.", "r²SCAN puts Cu's and Ag's filled d levels too high, so such a compound's gap is typically 0.6 to 1.1 eV too narrow, and can close."], "caution": "The crystal's structure or ground state is in some doubt; see the notes after the results.", "values": {"mean_charges_e": {"Ag": 0.38, "Sc": 1.89, "S": -1.13}, "mean_basin_volumes_Å3": {"Ag": 27.2, "Sc": 10.0, "S": 27.4}}, "structure": {"cell": {"a": 3.775, "c": 22.363}, "sites": [["Ag", "3a", 0, 0, 0], ["Sc", "3b", 0, 0, 0.5], ["S", "6c", 0, 0, 0.105]], "relaxed_in": "r²SCAN", "starting_structure": "a calculated one from the Alexandria database"}, "ground_state": {"method": "r²SCAN", "program": "our DFT code", "energy_above_hull_meV_per_atom": 21, "magnetic_order": "none"}, "notes_on_the_results": {"notes": ["The remaining notes are on the crystal's structure and ground state.", "The crystal lies 21 meV per atom above another structure of this formula, one from Alexandria in space group C2."]}, "run_times": {"this_property": ["Our DFT code, r²SCAN single point with Bader charges (4 atoms, 400 k-points): 4 s on 4 vCPUs (AMD EPYC)."]}}